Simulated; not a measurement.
{"series": "recombinative desorption, as the reaction changes (crystal: Si; face: (001)-2×1 with unrebonded SB steps; cover of the other sites: H; site: two neighbouring atoms of a step's edge)", "what_changes": "the reaction", "about": "These values are gathered from the members' own records, and the series may have further members that aren't given here. A pair of members is compared in the methods that have both. The methods disagree on it if two put it in opposite orders, each by more than any stated margin, and it's otherwise too close to tell if one is within that margin. Signs are counted likewise. A percentage is null where the mean size is within the margin. Agreement between methods doesn't show that they're right.", "quantities": [{"quantity": "the barrier from the lowest earlier minimum on the surface to the saddle, in eV", "methods_and_checks": [{"for": ["Br* + H* → HBr(g), at two neighbouring atoms of a step's edge (Si–Br and Si–H)", "Cl* + H* → HCl(g), at two neighbouring atoms of a step's edge (Si–Cl and Si–H)", "H* + H* → H₂(g), at two neighbouring atoms of a step's edge (Si–H and Si–H)"], "about": "Plane-wave PAW DFT on slabs in the DFT code, with no zero-point terms. A learned potential proposed the structures, r²SCAN+rVV10 converged them, and any other method is a single point on those. This sort of step missed our check against measurements. Against 6 measured barriers to the desorption of H₂ from Si, Ge and diamond, and of HCl and HBr from Ge, with zero-point terms added and the lowest of our mechanisms for each, r²SCAN+rVV10 was off by 0.33 eV on average (15% of their mean size), and too high in 4. On the same structures the error was 0.34 eV (15%) in HSE06-D3(BJ), 0.43 eV (19%) in rev-vdW-DF2, 0.49 eV (21%) in RPBE. Of 8 differences over 0.3 eV between those cases, r²SCAN+rVV10 had the right sign in 8, and was off by 0.63 eV (39%) on average. Most of the references rest on desorption peaks with an assumed prefactor, and are uncertain by about 15%. The largest misses, on diamond, are each for one mechanism. RPBE has no dispersion term, so can put a state that dispersion binds, as it does a large adsorbed molecule, far too high. The methods' agreement is therefore also counted without it."}, {"for": ["CH₃* + H* → CH₄(g), at two neighbouring atoms of a step's edge (Si–CH₃ and Si–H)"], "about": "Plane-wave PAW DFT on slabs in the DFT code, with no zero-point terms. A learned potential proposed the structures, r²SCAN+rVV10 converged them, and any other method is a single point on those. This sort of step missed our check against measurements. Against 6 measured barriers to the desorption of H₂ from Si, Ge and diamond, and of HCl and HBr from Ge, with zero-point terms added and the lowest of our mechanisms for each, r²SCAN+rVV10 was off by 0.33 eV on average (15% of their mean size), and too high in 4. On the same structures the error was 0.34 eV (15%) in HSE06-D3(BJ), 0.43 eV (19%) in rev-vdW-DF2, 0.49 eV (21%) in RPBE. Of 8 differences over 0.3 eV between those cases, r²SCAN+rVV10 had the right sign in 8, and was off by 0.63 eV (39%) on average. Most of the references rest on desorption peaks with an assumed prefactor, and are uncertain by about 15%. The largest misses, on diamond, are each for one mechanism. RPBE has no dispersion term, so can put a state that dispersion binds, as it does a large adsorbed molecule, far too high. The methods' agreement is therefore also counted without it. A value “on a cluster” is a hybrid's on the slab, corrected to the named method on a cluster that is cut from it, and so isn't independent of that hybrid's."}], "members": [{"member": "Br* + H* → HBr(g), at two neighbouring atoms of a step's edge (Si–Br and Si–H)", "note": "No saddle was found, and the barrier is unknown."}, {"member": "CH₃* + H* → CH₄(g), at two neighbouring atoms of a step's edge (Si–CH₃ and Si–H)", "note": "Its own record lists a doubt.", "r²SCAN+rVV10": 2.99, "CCSD(T) on a cluster": 3.28, "HSE06-D3(BJ)": 2.99, "rev-vdW-DF2": 2.81, "RPBE": 2.87, "ωB97M-V on a cluster": 3.25}, {"member": "Cl* + H* → HCl(g), at two neighbouring atoms of a step's edge (Si–Cl and Si–H)", "note": "No path was found."}, {"member": "H* + H* → H₂(g), at two neighbouring atoms of a step's edge (Si–H and Si–H)", "note": "Its own record lists a doubt.", "r²SCAN+rVV10": 2.41, "HSE06-D3(BJ)": 2.39, "rev-vdW-DF2": 2.21, "RPBE": 2.28}], "agreement": {"margin": 0.03, "all methods but CCSD(T) on a cluster and RPBE and ωB97M-V on a cluster": {"on_each_member's_sign": {"agree": 2, "disagree": 0}, "on_each_pair's_order": {"agree": 1, "disagree": 0}}, "all methods": {"on_each_member's_sign": {"agree": 2, "disagree": 0}, "on_each_pair's_order": {"agree": 1, "disagree": 0}}, "HSE06-D3(BJ) against r²SCAN+rVV10": {"on_each_member's_sign": {"agree": 2, "disagree": 0}, "on_each_pair's_order": {"agree": 1, "disagree": 0}, "mean_difference": -0.01, "mean_absolute_difference_as_percent_of_the_mean_size": 0.4, "mean_absolute_difference_in_changes_between_members_as_percent_of_their_mean_size": 3.4}, "rev-vdW-DF2 against r²SCAN+rVV10": {"on_each_member's_sign": {"agree": 2, "disagree": 0}, "on_each_pair's_order": {"agree": 1, "disagree": 0}, "mean_difference": -0.19, "mean_absolute_difference_as_percent_of_the_mean_size": 7.0, "mean_absolute_difference_in_changes_between_members_as_percent_of_their_mean_size": 3.4}, "RPBE against r²SCAN+rVV10": {"on_each_member's_sign": {"agree": 2, "disagree": 0}, "on_each_pair's_order": {"agree": 1, "disagree": 0}, "mean_difference": -0.125, "mean_absolute_difference_as_percent_of_the_mean_size": 4.6, "mean_absolute_difference_in_changes_between_members_as_percent_of_their_mean_size": 1.7}}}, {"quantity": "the largest rise on the whole way from the reactants to the products, any desorption included, in eV", "methods_and_checks": [{"for": ["Br* + H* → HBr(g), at two neighbouring atoms of a step's edge (Si–Br and Si–H)", "Cl* + H* → HCl(g), at two neighbouring atoms of a step's edge (Si–Cl and Si–H)", "H* + H* → H₂(g), at two neighbouring atoms of a step's edge (Si–H and Si–H)"], "about": "Plane-wave PAW DFT on slabs in the DFT code, with no zero-point terms. A learned potential proposed the structures, r²SCAN+rVV10 converged them, and any other method is a single point on those. This sort of step missed our check against measurements. Against 6 measured barriers to the desorption of H₂ from Si, Ge and diamond, and of HCl and HBr from Ge, with zero-point terms added and the lowest of our mechanisms for each, r²SCAN+rVV10 was off by 0.33 eV on average (15% of their mean size), and too high in 4. On the same structures the error was 0.34 eV (15%) in HSE06-D3(BJ), 0.43 eV (19%) in rev-vdW-DF2, 0.49 eV (21%) in RPBE. Of 8 differences over 0.3 eV between those cases, r²SCAN+rVV10 had the right sign in 8, and was off by 0.63 eV (39%) on average. Most of the references rest on desorption peaks with an assumed prefactor, and are uncertain by about 15%. The largest misses, on diamond, are each for one mechanism. RPBE has no dispersion term, so can put a state that dispersion binds, as it does a large adsorbed molecule, far too high. The methods' agreement is therefore also counted without it."}, {"for": ["CH₃* + H* → CH₄(g), at two neighbouring atoms of a step's edge (Si–CH₃ and Si–H)"], "about": "Plane-wave PAW DFT on slabs in the DFT code, with no zero-point terms. A learned potential proposed the structures, r²SCAN+rVV10 converged them, and any other method is a single point on those. This sort of step missed our check against measurements. Against 6 measured barriers to the desorption of H₂ from Si, Ge and diamond, and of HCl and HBr from Ge, with zero-point terms added and the lowest of our mechanisms for each, r²SCAN+rVV10 was off by 0.33 eV on average (15% of their mean size), and too high in 4. On the same structures the error was 0.34 eV (15%) in HSE06-D3(BJ), 0.43 eV (19%) in rev-vdW-DF2, 0.49 eV (21%) in RPBE. Of 8 differences over 0.3 eV between those cases, r²SCAN+rVV10 had the right sign in 8, and was off by 0.63 eV (39%) on average. Most of the references rest on desorption peaks with an assumed prefactor, and are uncertain by about 15%. The largest misses, on diamond, are each for one mechanism. RPBE has no dispersion term, so can put a state that dispersion binds, as it does a large adsorbed molecule, far too high. The methods' agreement is therefore also counted without it. A value “on a cluster” is a hybrid's on the slab, corrected to the named method on a cluster that is cut from it, and so isn't independent of that hybrid's."}], "members": [{"member": "Br* + H* → HBr(g), at two neighbouring atoms of a step's edge (Si–Br and Si–H)", "note": "No saddle was found, and the barrier is unknown."}, {"member": "CH₃* + H* → CH₄(g), at two neighbouring atoms of a step's edge (Si–CH₃ and Si–H)", "note": "Its own record lists a doubt.", "r²SCAN+rVV10": 2.99, "CCSD(T) on a cluster": 3.28, "HSE06-D3(BJ)": 2.99, "rev-vdW-DF2": 2.81, "RPBE": 2.87, "ωB97M-V on a cluster": 3.25}, {"member": "Cl* + H* → HCl(g), at two neighbouring atoms of a step's edge (Si–Cl and Si–H)", "note": "No path was found."}, {"member": "H* + H* → H₂(g), at two neighbouring atoms of a step's edge (Si–H and Si–H)", "note": "Its own record lists a doubt.", "r²SCAN+rVV10": 2.41, "HSE06-D3(BJ)": 2.39, "rev-vdW-DF2": 2.25, "RPBE": 2.28}], "agreement": {"margin": 0.03, "all methods but CCSD(T) on a cluster and RPBE and ωB97M-V on a cluster": {"on_each_member's_sign": {"agree": 2, "disagree": 0}, "on_each_pair's_order": {"agree": 1, "disagree": 0}}, "all methods": {"on_each_member's_sign": {"agree": 2, "disagree": 0}, "on_each_pair's_order": {"agree": 1, "disagree": 0}}, "HSE06-D3(BJ) against r²SCAN+rVV10": {"on_each_member's_sign": {"agree": 2, "disagree": 0}, "on_each_pair's_order": {"agree": 1, "disagree": 0}, "mean_difference": -0.01, "mean_absolute_difference_as_percent_of_the_mean_size": 0.4, "mean_absolute_difference_in_changes_between_members_as_percent_of_their_mean_size": 3.4}, "rev-vdW-DF2 against r²SCAN+rVV10": {"on_each_member's_sign": {"agree": 2, "disagree": 0}, "on_each_pair's_order": {"agree": 1, "disagree": 0}, "mean_difference": -0.17, "mean_absolute_difference_as_percent_of_the_mean_size": 6.3, "mean_absolute_difference_in_changes_between_members_as_percent_of_their_mean_size": 3.4}, "RPBE against r²SCAN+rVV10": {"on_each_member's_sign": {"agree": 2, "disagree": 0}, "on_each_pair's_order": {"agree": 1, "disagree": 0}, "mean_difference": -0.125, "mean_absolute_difference_as_percent_of_the_mean_size": 4.6, "mean_absolute_difference_in_changes_between_members_as_percent_of_their_mean_size": 1.7}}}, {"quantity": "the reaction energy, in eV", "methods_and_checks": [{"for": ["Br* + H* → HBr(g), at two neighbouring atoms of a step's edge (Si–Br and Si–H)", "Cl* + H* → HCl(g), at two neighbouring atoms of a step's edge (Si–Cl and Si–H)", "H* + H* → H₂(g), at two neighbouring atoms of a step's edge (Si–H and Si–H)"], "about": "Plane-wave PAW DFT on slabs in the DFT code, with no zero-point terms. A learned potential proposed the structures, r²SCAN+rVV10 converged them, and any other method is a single point on those. This sort of step missed our check against measurements. Against 6 measured barriers to the desorption of H₂ from Si, Ge and diamond, and of HCl and HBr from Ge, with zero-point terms added and the lowest of our mechanisms for each, r²SCAN+rVV10 was off by 0.33 eV on average (15% of their mean size), and too high in 4. On the same structures the error was 0.34 eV (15%) in HSE06-D3(BJ), 0.43 eV (19%) in rev-vdW-DF2, 0.49 eV (21%) in RPBE. Of 8 differences over 0.3 eV between those cases, r²SCAN+rVV10 had the right sign in 8, and was off by 0.63 eV (39%) on average. Most of the references rest on desorption peaks with an assumed prefactor, and are uncertain by about 15%. The largest misses, on diamond, are each for one mechanism. RPBE has no dispersion term, so can put a state that dispersion binds, as it does a large adsorbed molecule, far too high. The methods' agreement is therefore also counted without it."}, {"for": ["CH₃* + H* → CH₄(g), at two neighbouring atoms of a step's edge (Si–CH₃ and Si–H)"], "about": "Plane-wave PAW DFT on slabs in the DFT code, with no zero-point terms. A learned potential proposed the structures, r²SCAN+rVV10 converged them, and any other method is a single point on those. This sort of step missed our check against measurements. Against 6 measured barriers to the desorption of H₂ from Si, Ge and diamond, and of HCl and HBr from Ge, with zero-point terms added and the lowest of our mechanisms for each, r²SCAN+rVV10 was off by 0.33 eV on average (15% of their mean size), and too high in 4. On the same structures the error was 0.34 eV (15%) in HSE06-D3(BJ), 0.43 eV (19%) in rev-vdW-DF2, 0.49 eV (21%) in RPBE. Of 8 differences over 0.3 eV between those cases, r²SCAN+rVV10 had the right sign in 8, and was off by 0.63 eV (39%) on average. Most of the references rest on desorption peaks with an assumed prefactor, and are uncertain by about 15%. The largest misses, on diamond, are each for one mechanism. RPBE has no dispersion term, so can put a state that dispersion binds, as it does a large adsorbed molecule, far too high. The methods' agreement is therefore also counted without it. A value “on a cluster” is a hybrid's on the slab, corrected to the named method on a cluster that is cut from it, and so isn't independent of that hybrid's."}], "members": [{"member": "Br* + H* → HBr(g), at two neighbouring atoms of a step's edge (Si–Br and Si–H)", "note": "Its own record lists a doubt.", "r²SCAN+rVV10": 3.15, "HSE06-D3(BJ)": 3.22, "rev-vdW-DF2": 3.1, "RPBE": 2.53}, {"member": "CH₃* + H* → CH₄(g), at two neighbouring atoms of a step's edge (Si–CH₃ and Si–H)", "note": "Its own record lists a doubt.", "r²SCAN+rVV10": 1.95, "HSE06-D3(BJ)": 1.99, "rev-vdW-DF2": 1.95, "RPBE": 1.43}, {"member": "Cl* + H* → HCl(g), at two neighbouring atoms of a step's edge (Si–Cl and Si–H)", "note": "Its own record lists a doubt.", "r²SCAN+rVV10": 3.11, "HSE06-D3(BJ)": 3.12, "rev-vdW-DF2": 3.07, "RPBE": 2.55}, {"member": "H* + H* → H₂(g), at two neighbouring atoms of a step's edge (Si–H and Si–H)", "note": "Its own record lists a doubt.", "r²SCAN+rVV10": 2.28, "HSE06-D3(BJ)": 2.32, "rev-vdW-DF2": 2.25, "RPBE": 2.04}], "agreement": {"margin": 0.03, "all methods but RPBE": {"on_each_member's_sign": {"agree": 4, "disagree": 0}, "on_each_pair's_order": {"agree": 5, "disagree": 0, "too_close_to_tell": 1}}, "all methods": {"on_each_member's_sign": {"agree": 4, "disagree": 0}, "on_each_pair's_order": {"agree": 5, "disagree": 0, "too_close_to_tell": 1}}, "HSE06-D3(BJ) against r²SCAN+rVV10": {"on_each_member's_sign": {"agree": 4, "disagree": 0}, "on_each_pair's_order": {"agree": 6, "disagree": 0}, "mean_difference": 0.04, "mean_absolute_difference_as_percent_of_the_mean_size": 1.5, "mean_absolute_difference_in_changes_between_members_as_percent_of_their_mean_size": 4.1}, "rev-vdW-DF2 against r²SCAN+rVV10": {"on_each_member's_sign": {"agree": 4, "disagree": 0}, "on_each_pair's_order": {"agree": 5, "disagree": 0, "too_close_to_tell": 1}, "mean_difference": -0.03, "mean_absolute_difference_as_percent_of_the_mean_size": 1.1, "mean_absolute_difference_in_changes_between_members_as_percent_of_their_mean_size": 3.6}, "RPBE against r²SCAN+rVV10": {"on_each_member's_sign": {"agree": 4, "disagree": 0}, "on_each_pair's_order": {"agree": 5, "disagree": 0, "too_close_to_tell": 1}, "mean_difference": -0.485, "mean_absolute_difference_as_percent_of_the_mean_size": 18.5, "mean_absolute_difference_in_changes_between_members_as_percent_of_their_mean_size": 26.6}}}]}